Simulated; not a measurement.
{"material": "amorphous SiO₂/largely crystalline HfO₂ with an oxide layer of 50% Tc and 50% Y, at 3.6×10¹⁴ cations/cm²", "family": "thinner and thicker dipole layers between amorphous silica and largely crystalline hafnia", "design": {"dopant": "Tc", "codopant": "Y", "share": 50, "cations": 4}, "added_cations_1e14_per_cm2": {"Tc": 1.81, "Y": 1.81}, "method": "Learned potentials made this structure. NEP89 quenched the two films, and PET-MAD relaxed them, and then, with every mass set to 25 u, melted the middle of the stack at 5000 K, held it at 3200 K for 4.5 ps, cooled it to 1400 K in 9 ps and then to 100 K, and relaxed it. r²SCAN at 500 eV (PAW, Γ point, dipole correction) then relaxed it for up to 12 steps, towards 0.12 eV/Å. Atoms tagged 0 stayed where the potentials put them, and those tagged 2 moved as one body. The undoped stacks' and crystalline oxides' values were calculated beforehand in the DFT code, with the same PAW files. A threshold shift is the vacuum step of a blank, which is the same stack with a layer of HfO₂, less this stack's. In trials with Tc alone, at eight cations a cell, no chain of bonds joined the silica to the hafnia in 8 of 11 cells. The shift of such a cell is that of two separate faces with the oxide between them, and not of a bonded gate stack. The blank's layer has as many cations as this one. What HSE06 adds to the blank is taken from a blank with eight. No cell was tested for whether bonds still join the silica to the hafnia.", "check_against_measurements": "At this dose the method failed its check. With La, Al and Y, mean shifts from the blank were 0.165 V off, where predicting no shift gives 0.166, though the three came out in the measured order. From the stack with no layer, which wasn't the check's zero, they were 0.05 V off. The measured values were interpolated or scaled from other doses, and the other elements and quantities are unchecked at this one. No measured shift was compared for Tc. Measured with Y alone, in other stacks: −0.14 V for 0.1 nm of its oxide, and −0.22 V for 0.7 nm (Zheng et al., IEEE Transactions on Electron Devices, 2022).", "limits": "There is no silicon channel, gate metal or fixed charge, and the layer was put at the interface by hand. The potentials have no explicit long-range electrostatics. PET-MAD's energies favour large dipoles more than r²SCAN's do, so it probably exaggerates differences between layers. The slab's free faces can set its gap. The melt's height is fixed by an assumed volume for each oxide, which the added thickness mostly repeats.", "note": "This is one small glass. Its step scatters from glass to glass by 0.6 to 1.2 V, depending on the layer, so only the mean of many is a prediction. A state's shares are as the DFT code divides it among the atoms, and another division would give other shares.", "zero_of_the_shifts": "The blank only adds HfO₂ to HfO₂, which should shift nothing, yet its vacuum step lies 0.21 ± 0.05 V from that of the stack with no layer, for an unknown cause. So the zero of these shifts is unsure by about that much, and those from the blank were mostly more negative than the measured ones.", "threshold_shift_of_all_cells_V": {"mean": -0.266, "standard_error": 0.083, "cells": 114, "mean_from_the_stack_with_no_layer": -0.044}, "r2SCAN": {"vacuum_step_hafnia_less_silica_eV": -0.95, "slab_gap_eV": 1.495, "highest_filled_state_shares": {"Si": 0.0, "O": 0.94, "Hf": 0.05, "Y": 0.01, "Tc": 0.0}, "lowest_empty_state_shares": {"Si": 0.0, "O": 0.5, "Hf": 0.02, "Y": 0.0, "Tc": 0.48}, "threshold_shift_V": -0.986, "largest_force_left_eV_per_angstrom": 0.983, "dopants": {"Tc": {"effective_coordination_number": 3.91, "oxygen_bond_angstrom": 1.708, "share_of_its_oxygens_on_Si": 0.0, "share_of_its_oxygens_on_Hf": 0.25}, "Y": {"effective_coordination_number": 4.95, "oxygen_bond_angstrom": 2.252, "share_of_its_oxygens_on_Si": 0.08, "share_of_its_oxygens_on_Hf": 0.83}}, "Si_O_Si_bridges": 47, "oxygens_on_one_Si": 2, "O_O_bonds": 0}, "structure_from_the_learned_potentials": {"cell_angstrom": [10.5, 10.5, 29.0], "elements": "Si O O O O Si Si O O O Si O Si O O Si Si O Si Si O O O O O O O Si O O Si O O O O O O O Si O Si Si O O Si O Si O O O O Si O O O O Si O O O Si O O Si O O Si O O Si Si Si O Hf Hf O O O O O O O O Hf O Hf O O O O O Hf O Hf O Hf O O O O O Hf Hf O O Hf Hf O O O O O Hf Hf O O O O Hf Hf O O O O Hf Hf O O O O Hf Hf O O Hf Hf O Hf Hf O O O Hf O O Y Tc Tc O O Y O O O O O O O", "tags": "00000101101101110010101010110010110000110110010101101101111000011010010022122212111111222121212112212111221211122211112212211211122222211221221111111111111111", "positions_angstrom": [[2.89, 8.423, 5.961], [7.888, 6.806, 6.31], [8.286, 2.009, 7.288], [9.665, 8.575, 5.813], [4.387, 8.602, 5.386], [7.662, 2.434, 11.63], [6.776, 9.222, 8.843], [4.071, 3.127, 10.051], [0.368, 4.455, 13.253], [8.072, 8.752, 7.979], [0.651, 9.897, 12.713], [10.478, 4.98, 10.654], [1.938, 3.24, 7.028], [7.119, 10.341, 9.969], [8.529, 6.406, 12.901], [9.266, 5.843, 10.044], [1.843, 8.073, 8.502], [3.144, 2.26, 6.549], [9.108, 7.779, 12.19], [1.388, 6.0, 6.503], [6.375, 2.347, 10.676], [4.971, 0.527, 5.796], [2.067, 9.167, 12.385], [1.742, 9.541, 5.604], [7.853, 5.305, 10.592], [8.966, 5.626, 8.498], [9.537, 7.346, 10.671], [7.417, 5.44, 12.121], [0.643, 9.047, 7.961], [0.4, 2.81, 6.724], [10.46, 1.434, 10.429], [2.182, 4.626, 6.266], [6.12, 6.44, 12.079], [8.488, 1.558, 15.185], [7.006, 9.18, 5.551], [5.868, 2.868, 6.24], [1.496, 6.551, 8.035], [10.315, 5.756, 6.206], [2.384, 7.82, 11.555], [6.171, 7.95, 9.784], [8.16, 8.385, 6.385], [7.023, 10.098, 11.614], [7.43, 0.979, 12.376], [10.125, 0.452, 6.334], [8.85, 5.644, 6.874], [1.451, 2.064, 10.664], [0.329, 9.528, 6.424], [1.922, 8.186, 10.059], [4.987, 1.571, 8.3], [9.16, 2.327, 10.961], [1.506, 6.612, 12.184], [9.874, 1.693, 7.305], [10.5, 0.059, 11.343], [5.62, 9.282, 11.897], [2.157, 7.042, 5.526], [8.053, 8.942, 12.007], [5.497, 7.748, 11.269], [2.331, 4.368, 11.285], [10.195, 8.526, 13.198], [5.635, 9.435, 7.716], [4.702, 1.822, 6.707], [6.578, 3.609, 8.602], [3.113, 8.473, 7.578], [1.022, 5.074, 11.914], [0.705, 0.364, 13.96], [1.97, 3.516, 8.613], [2.456, 3.246, 10.132], [10.328, 1.296, 8.79], [8.047, 4.34, 6.41], [5.48, 2.683, 9.398], [7.188, 3.207, 7.132], [5.518, 9.542, 6.103], [3.543, 2.221, 21.786], [0.042, 0.751, 23.179], [5.092, 9.553, 18.372], [7.039, 2.22, 21.791], [5.288, 4.708, 23.556], [5.294, 7.149, 23.607], [5.68, 2.931, 19.739], [5.295, 9.958, 23.552], [9.459, 6.252, 15.666], [6.589, 9.826, 14.285], [9.137, 0.996, 18.542], [3.062, 2.224, 18.802], [5.168, 5.778, 19.507], [10.413, 2.962, 18.708], [0.04, 4.748, 21.599], [0.037, 7.472, 21.794], [0.048, 10.0, 21.595], [1.9, 4.952, 15.655], [1.795, 9.955, 23.55], [7.361, 1.715, 19.519], [3.54, 4.749, 21.601], [3.474, 7.039, 19.597], [0.041, 2.223, 21.793], [6.942, 6.921, 19.699], [1.514, 1.752, 17.696], [3.541, 7.47, 21.796], [8.789, 4.708, 23.555], [8.696, 8.106, 19.846], [7.045, 7.468, 21.788], [0.109, 4.675, 15.243], [8.65, 9.37, 18.023], [3.947, 0.102, 13.895], [1.795, 1.896, 23.603], [3.544, 0.75, 23.178], [5.637, 4.353, 18.202], [8.787, 7.152, 23.614], [1.621, 3.072, 19.902], [7.0, 2.707, 17.509], [10.169, 7.775, 17.774], [3.547, 9.994, 21.596], [7.041, 6.002, 23.183], [8.789, 3.338, 22.081], [1.658, 7.842, 15.594], [10.122, 3.189, 16.526], [4.029, 0.527, 18.99], [4.54, 7.954, 14.804], [7.04, 0.753, 23.182], [8.79, 8.588, 22.079], [2.172, 6.067, 18.47], [1.788, 4.704, 23.555], [8.795, 9.961, 23.547], [4.96, 10.224, 16.445], [10.29, 8.147, 15.675], [1.79, 8.586, 22.079], [10.046, 9.939, 16.583], [8.758, 3.059, 19.958], [3.92, 3.594, 17.694], [5.289, 1.901, 23.609], [5.29, 3.34, 22.081], [5.294, 8.586, 22.08], [1.785, 7.147, 23.609], [7.042, 9.998, 21.598], [0.036, 6.0, 23.184], [7.457, 6.521, 16.573], [1.772, 8.019, 20.044], [1.792, 3.338, 22.079], [3.538, 6.0, 23.186], [3.865, 8.006, 17.904], [8.789, 1.901, 23.608], [7.042, 4.746, 21.6], [0.355, 6.693, 19.244], [5.909, 2.388, 14.953], [6.786, 7.944, 17.997], [3.191, 6.528, 16.3], [4.994, 9.635, 14.782], [7.353, 2.717, 15.726], [8.152, 8.403, 16.15], [10.282, 4.912, 18.681], [0.361, 1.198, 15.901], [7.57, 5.53, 18.327], [3.928, 7.425, 11.399], [7.452, 3.826, 12.558], [5.603, 5.7, 16.538], [7.797, 4.349, 15.358], [6.915, 10.416, 18.659], [5.307, 8.29, 20.035]]}, "structure_after_r2SCAN": {"cell_angstrom": [10.5, 10.5, 29.0], "elements": "Si O O O O Si Si O O O Si O Si O O Si Si O Si Si O O O O O O O Si O O Si O O O O O O O Si O Si Si O O Si O Si O O O O Si O O O O Si O O O Si O O Si O O Si O O Si Si Si O Hf Hf O O O O O O O O Hf O Hf O O O O O Hf O Hf O Hf O O O O O Hf Hf O O Hf Hf O O O O O Hf Hf O O O O Hf Hf O O O O Hf Hf O O O O Hf Hf O O Hf Hf O Hf Hf O O O Hf O O Y Tc Tc O O Y O O O O O O O", "tags": "00000101101101110010101010110010110000110110010101101101111000011010010022122212111111222121212112212111221211122211112212211211122222211221221111111111111111", "positions_angstrom": [[2.89, 8.423, 5.961], [7.888, 6.806, 6.31], [8.286, 2.009, 7.288], [9.665, 8.575, 5.813], [4.387, 8.602, 5.386], [7.676, 2.484, 11.592], [6.776, 9.222, 8.843], [4.079, 3.178, 10.03], [0.482, 4.667, 13.37], [8.072, 8.752, 7.979], [0.756, 9.94, 12.585], [10.515, 5.067, 10.713], [1.938, 3.24, 7.028], [7.136, 10.365, 9.936], [8.638, 6.483, 12.826], [9.32, 5.906, 10.028], [1.843, 8.073, 8.502], [3.144, 2.26, 6.549], [9.216, 7.844, 12.109], [1.388, 6.0, 6.503], [6.36, 2.352, 10.678], [4.971, 0.527, 5.796], [2.21, 9.295, 12.276], [1.742, 9.541, 5.604], [7.905, 5.39, 10.583], [8.966, 5.626, 8.498], [9.61, 7.424, 10.58], [7.501, 5.501, 12.118], [0.643, 9.047, 7.961], [0.4, 2.81, 6.724], [10.475, 1.526, 10.402], [2.182, 4.626, 6.266], [6.189, 6.479, 12.12], [8.951, 1.905, 15.122], [7.006, 9.18, 5.551], [5.868, 2.868, 6.24], [1.496, 6.551, 8.035], [10.315, 5.756, 6.206], [2.484, 7.89, 11.526], [6.218, 7.958, 9.794], [8.16, 8.385, 6.385], [7.112, 10.139, 11.576], [7.512, 1.022, 12.329], [10.125, 0.452, 6.334], [8.85, 5.644, 6.874], [1.458, 2.144, 10.673], [0.329, 9.528, 6.424], [1.98, 8.215, 10.041], [4.987, 1.571, 8.3], [9.168, 2.406, 10.901], [1.6, 6.71, 12.168], [9.874, 1.693, 7.305], [10.548, 0.162, 11.307], [5.726, 9.298, 11.916], [2.157, 7.042, 5.526], [8.148, 8.998, 11.96], [5.58, 7.766, 11.289], [2.353, 4.423, 11.307], [10.353, 8.605, 13.015], [5.635, 9.435, 7.716], [4.702, 1.822, 6.707], [6.578, 3.609, 8.602], [3.113, 8.473, 7.578], [1.078, 5.177, 11.974], [0.801, 0.235, 13.975], [1.97, 3.516, 8.613], [2.47, 3.316, 10.14], [10.328, 1.296, 8.79], [8.047, 4.34, 6.41], [5.477, 2.692, 9.396], [7.188, 3.207, 7.132], [5.518, 9.542, 6.103], [3.895, 3.348, 21.333], [0.394, 1.878, 22.726], [5.423, 10.455, 17.818], [7.39, 3.347, 21.338], [5.639, 5.835, 23.103], [5.645, 8.276, 23.154], [5.967, 3.865, 19.354], [5.646, 11.084, 23.099], [9.71, 7.083, 15.426], [6.72, 9.91, 14.275], [9.545, 1.826, 18.482], [3.56, 3.256, 18.414], [5.607, 6.74, 19.106], [10.812, 3.7, 18.393], [0.391, 5.875, 21.146], [0.389, 8.599, 21.341], [0.399, 11.126, 21.142], [2.253, 5.286, 15.444], [2.147, 11.082, 23.097], [7.715, 2.589, 19.226], [3.892, 5.876, 21.148], [3.875, 7.955, 19.225], [0.392, 3.35, 21.34], [7.281, 7.984, 19.298], [1.985, 2.674, 17.352], [3.892, 8.596, 21.344], [9.14, 5.835, 23.102], [8.903, 9.319, 19.502], [7.397, 8.595, 21.335], [0.372, 5.403, 15.371], [9.105, 10.381, 17.762], [4.331, 0.561, 13.251], [2.146, 3.023, 23.15], [3.895, 1.877, 22.724], [6.208, 5.298, 17.855], [9.138, 8.279, 23.161], [2.044, 4.075, 19.489], [7.56, 3.628, 17.279], [10.44, 8.482, 17.621], [3.898, 11.121, 21.143], [7.393, 7.129, 22.73], [9.141, 4.465, 21.628], [1.888, 7.976, 15.521], [10.331, 3.664, 16.298], [4.438, 1.495, 18.45], [4.384, 8.442, 14.415], [7.391, 1.88, 22.729], [9.142, 9.715, 21.626], [2.646, 6.743, 18.224], [2.14, 5.831, 23.102], [9.146, 11.088, 23.094], [4.771, 10.858, 15.887], [10.753, 8.987, 15.554], [2.142, 9.712, 21.626], [10.845, 10.756, 16.677], [9.081, 4.069, 19.529], [4.431, 4.651, 17.276], [5.64, 3.028, 23.156], [5.641, 4.467, 21.628], [5.645, 9.713, 21.627], [2.136, 8.274, 23.156], [7.393, 11.125, 21.145], [0.388, 7.127, 22.732], [7.902, 7.582, 16.244], [2.102, 8.805, 19.602], [2.143, 4.465, 21.626], [3.889, 7.127, 22.733], [4.252, 8.773, 17.483], [9.14, 3.028, 23.155], [7.394, 5.873, 21.147], [0.821, 7.322, 18.885], [6.466, 2.877, 14.954], [7.092, 8.946, 17.572], [3.602, 6.835, 16.099], [5.052, 10.025, 14.355], [7.979, 3.254, 15.557], [8.729, 9.473, 15.891], [10.789, 5.627, 17.841], [0.95, 1.896, 15.562], [8.015, 6.574, 18.019], [4.012, 7.463, 11.381], [7.487, 3.878, 12.494], [6.173, 6.497, 16.118], [8.418, 4.733, 14.868], [7.224, 11.478, 17.992], [5.627, 9.351, 19.59]]}, "run_times": ["melt and quench of 2 cells with the learned potential PET-MAD, 64 runs (158 atoms): 2,080 to 5,128 s each on 4 vCPUs (AMD EPYC, Intel Xeon).", "r²SCAN relaxation, 128 runs (158 atoms): 125 to 677 s each on 16 vCPUs (AMD EPYC, Intel Xeon).", "HSE06 single point, 3 runs (158 atoms): 720 to 1,061 s each on 16 vCPUs (AMD EPYC)."]}